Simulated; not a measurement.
{"formula": "ErZn5", "space_group": "P6_3/mmc", "property": "relaxed structure and formation energy", "method": {"name": "r²SCAN", "program": "our DFT code", "known_error": "On compounds of trivalent lanthanides with 4f in the core in our tests, it missed measured volumes by 1.5% and five formation enthalpies by 0.1 eV per atom on average. Its competing phases and elements may have used any of our builds. Put on one zero, their energies agreed within 0.13 meV per atom in nine of ten, but about one magnetic run in fifty ended in another state."}, "notes": ["A learned potential took the relaxation's first steps, and DFT finished it. No distortion of lower symmetry was looked for, except any that an order of spins or orbitals brings, so the crystal may be unstable against one.", "The hull is built from a list of measured and predicted phases of these elements, in the same method. Most of those were relaxed by a learned potential and then loosely by DFT, which in a few left the potential's cell as it was.", "The states at the Fermi level are averaged over about 0.1 eV.", "A label such as Zn1 counts that element's sites, in the structure's order.", "The formation energy is relative to hcp Er (taken without spin, though weak 5d moments would lower that metal by about 20 meV per atom in r²SCAN with 4f frozen) and hcp Zn.", "A real form can lie above another if it is made at high pressure or temperature. DFT can also misrank two forms, as r²SCAN puts rutile above anatase, and hcp Co above bcc.", "Er is calculated as trivalent, with its 4f electrons held in the core, so their moment and levels are left out. Its PAW file is pslibrary's, regenerated with an added f projector that was set by agreement with VASP.", "Holding 4f in the core leaves false steps in formation energy from one lanthanide to the next. The energy above the hull mostly cancels these steps. A frozen 4f shell overstates the lanthanides' contraction."], "values": {"formation_energy_eV_per_atom": -0.319, "energy_above_hull_meV_per_atom": 12, "band_gap_eV": 0.0, "states_at_fermi_level_per_eV_per_atom": 0.25, "unenhanced_sommerfeld_coefficient_mJ_per_K2_per_mol_of_atoms": 0.58, "density_g_per_cm3": 8.36, "volume_Å3_per_atom": 16.36, "magnetic_order_without_4f_moments": "none", "dimensions_of_bonding": 3, "is_polar": false, "nearest_neighbours_Å": {"Zn–Zn": 2.45, "Er–Zn": 3.02}, "neighbours": {"Er": "14 Zn at 3.02 to 3.25 Å", "Zn1": "6 Zn at 2.57 Å", "Zn2": "9 Zn (3 at 2.53 and 6 at 2.78 Å) and 3 Er at 3.02 Å [icosahedron]", "Zn3": "8 Zn (2 at 2.45, 2 at 2.53 and 4 at 2.70 Å) and 4 Er at 3.25 Å [icosahedron]", "Zn4": "10 Zn at 2.45 to 2.78 Å and 2 Er at 3.11 Å [icosahedron]", "Zn5": "9 Zn at 2.57 to 2.95 Å and 3 Er (2 at 3.02 and 1 at 3.08 Å)"}, "shortest_distances_of_other_pairs_Å": {"Er–Er": 3.78}, "lowest_mixture_of_other_formulas": [{"formula": "Er3Zn11", "space_group": "Immm", "share_of_atoms": 0.563, "formation_energy_eV_per_atom": -0.377, "structure_is_by_analogy": true}, {"formula": "Er2Zn17", "space_group": "R-3m", "share_of_atoms": 0.437, "formation_energy_eV_per_atom": -0.272, "structure_is_from": "the Materials Project"}], "energy_above_that_mixture_meV_per_atom": 12}, "measured": ["Measured: volume 17.28 Å³/atom (diffraction)."], "structure": {"cell": {"a": 8.753, "c": 8.878}, "sites": [["Er", "6h", 0.1894, 0.3788, 0.25], ["Zn", "2a", 0, 0, 0], ["Zn", "4f", "1/3", "2/3", 0.0143], ["Zn", "6g", 0.5, 0, 0], ["Zn", "6h", 0.568, 0.136, 0.25], ["Zn", "12k", 0.1608, 0.3216, 0.5931]], "relaxed_in": "r²SCAN", "before_relaxation": {"source": "a calculated one from the Materials Project", "space_group": "P6_3/mmc", "cell": {"a": 8.747, "c": 8.907}, "sites": [["Er", "6h", 0.189, 0.378, 0.25], ["Zn", "2a", 0, 0, 0], ["Zn", "4f", "1/3", "2/3", 0.0163], ["Zn", "6g", 0.5, 0, 0], ["Zn", "6h", 0.568, 0.136, 0.25], ["Zn", "12k", 0.1611, 0.3222, 0.5925]]}}, "notes_on_the_results": {"notes": ["Another structure of this formula, one from the Materials Project in space group P6/mmm, lies 11 meV per atom below the crystal. That structure has a formation energy of −0.330 eV per atom and 16.3 Å³ per atom, and is listed with 6 atoms in its primitive cell. On its own mesh of k-points, that structure's gap is zero in r²SCAN. The Materials Project or the COD lists a sample in that space group.", "The relaxed crystal is itself among the listed phases, one from the Materials Project, and the Materials Project or the COD lists a sample in its space group.", "No lower state came from starting with parallel or opposed spins."]}, "run_times": {"relaxation_and_ground_state": ["The learned potential PET-OMat, first guess at the structure, which DFT may not use (36 atoms): 11 s on 4 vCPUs (AMD EPYC).", "Our DFT code, r²SCAN single point, 2 runs (36 atoms): 32 s (4×4×4 k-mesh, light settings) and 52 s (3×3×3 k-mesh, spin-polarised) on 4 vCPUs (Intel Xeon).", "Our DFT code, r²SCAN single point, 9 runs: from 13 s to 1.9 min (both of those: 36 atoms, 4×4×4 k-mesh, spin-polarised, light settings) on 16 vCPUs (Intel Xeon), summing to 7.5 min.", "Our DFT code, r²SCAN relaxation (36 atoms, 100 k-points, 5 steps): 37 s on 16 vCPUs (Intel Xeon).", "Our DFT code, r²SCAN single point with band energies (36 atoms, 5×5×5 k-mesh, bands at 58 k-points): 41 s on 16 vCPUs (Intel Xeon).", "Together these used 2.4 vCPU-hours."]}}